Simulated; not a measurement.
{"material": "RuSi", "space_group": "Pm-3m (221)", "method": "Plane-wave PAW DFT in our DFT code, on a perfect, fully ordered crystal, which may really be disordered, or stable only at another pressure or temperature. The main method, r²SCAN, relaxed it at 0 K within its space group, and searched its primitive cell for a lower electronic or magnetic state. Its Fermi surface is in r²SCAN, PBEsol, LAK (the meta-GGA of Lebeda, Aschebrock and Kümmel), HSE06 and r²SCAN with spin–orbit coupling, all from that structure and any moments, with no further search. Spin–orbit coupling is left out unless it's named. The interpolated bands were cut into sheets at a row of energies, for a thermal mean at 295 K, and Chambers's formula was summed over the electrons' semiclassical orbits on them, without magnetic breakdown. Except in any section on phonons, the scattering isn't calculated. Every state is assumed to have either the same mean free path λ or the same relaxation time, whose size then cancels from the weak-field Hall coefficient. In r²SCAN, PBEsol, LAK and r²SCAN with spin–orbit coupling the sheets are the program's coarser ones, since the run with the usual ones failed. The Hall tensors for assumed scattering in r²SCAN, PBEsol, LAK and r²SCAN with spin–orbit coupling, at 295 K, and any bands' parts of them, come instead from further runs, in which our own code summed the weak-field limit of Chambers's formula over the sheets' triangles, with no orbits. Those sheets were cut at the usual accuracy, though in r²SCAN with spin–orbit coupling without the program's optional refinement.", "definitions": "The Hall tensor R is that of E = (R B) × J, and is negative for electrons. Its mean is a third of its trace. The Hall density is 1/|eR|, from that mean, and counts the carriers only for a single round pocket. ρλ is the resistivity times an equal path, and its mean is that of the mean conductivity. The Hall mobility is the size of the mean R over the mean resistivity, so in an anisotropic metal it mixes directions. It's left out where the anisotropy is extreme, or puts it above the mobility for every choice of axes. The ballistic conductance is per area of the named plane. x lies along a, y in the plane of a and b, and z at right angles to both.", "tests": "Our tests, as shares of a Hall tensor's largest component (or of 0.5e-10 m³/C, if that is more), for assumed scattering: in the main method, finer meshes and sheets moved about 4,000 metals' tensors at 0 K by a median 0.3%, about one in 100 by over 10%, and the worst by 56%. Our own sum over the triangles stands in for the orbits where the usual sheets failed, where ρλ differs over tenfold between directions, or where the tensors at 0 and 295 K lie very far apart. In PBEsol, VASP with BoltzTraP2 repeated 131 cells of up to 8 atoms within a median 2.5% for equal paths and 5% for equal times, though a tenth were over about 20% off, and the worst 73%. The finer settings moved the mean transverse magnetoresistance at 100 T nm by a median 0.3% of itself and up to 20%, where it's over 0.001%. HSE06's k-mesh is twice as coarse as the others', and neither it nor the phonons' meshes were tested.", "lab_check": "Our Hall coefficients missed their lab check, which was fixed beforehand for equal paths. In 15 nonmagnetic compounds at room temperature, two of them silicides and none an aluminide, the main method's differed from the measured ones by a median 59%, with one sign wrong, and 5 of 14 elements' signs were wrong too. For equal times the compounds' differed by 57%, with no sign wrong. With the phonons' own scattering they differed by 39%, with no sign wrong, in the 14 that gave a value. Most of the measurements are of films or were read off figures, and three doubtful ones were left out. Other studies of three of our worst misses, which we looked for only afterwards, differ from those used by up to tenfold and lie nearer to ours, so these figures may overstate our errors up to twofold.", "series": ["The Ru–Si system: Hall coefficients", "Crystals in Pm-3m with 1 Ru and 1 X in the primitive cell: Hall coefficients"], "doubts": ["Some of these results are doubtful; see the notes after them."], "with_the_phonons'_scattering": {"method": "The linearised Boltzmann equation was solved at 295 K, at each functional's own 0 K lattice and without spin–orbit coupling, with harmonic phonons and their couplings from density-functional perturbation theory. It leaves out thermal expansion, anharmonicity, defects and all other scattering. The mean free path is ρλ over the resistivity, averaged over three axes.", "doubts": ["Some of these results are doubtful; see the notes after them."], "by_method": {"r²SCAN": {"Hall_coefficient_1e-10_m3_C": 3.77, "resistivity_uohm_cm": 4.29, "mean_free_path_nm": 41.0, "Hall_mobility_cm2_V_s": 88.0, "cell_lengths_A": [2.914, 2.914, 2.914]}, "PBEsol": {"Hall_coefficient_1e-10_m3_C": 3.46, "resistivity_uohm_cm": 4.15, "mean_free_path_nm": 40.3, "Hall_mobility_cm2_V_s": 84.0, "cell_lengths_A": [2.91, 2.91, 2.91]}, "RPBE": {"Hall_coefficient_1e-10_m3_C": 3.17, "resistivity_uohm_cm": 4.79, "mean_free_path_nm": 35.3, "Hall_mobility_cm2_V_s": 66.0, "cell_lengths_A": [2.95, 2.95, 2.95]}}, "the_resistivity's_lab_check": "This method missed its lab check. At room temperature the main method differed from the measured phonon-limited resistivities of 10 compounds by a factor of 1.6 on average (7 too low). Studies of one compound can differ by 70%. It differed from 16 less certain values, most of which include defects' resistance, by a factor of 1.9 on average (15 too low).", "notes_on_the_results": {"doubts": ["In PBEsol the resistivity hadn't converged with the scattering's mesh."]}}, "Hall_coefficient_at_295_K_for_assumed_scattering_1e-10_m3_C": {"r²SCAN": {"equal_mean_free_paths": -2.56, "equal_relaxation_times": -1.28}, "PBEsol": {"equal_mean_free_paths": -2.13, "equal_relaxation_times": -1.36}, "LAK": {"equal_mean_free_paths": -1.62, "equal_relaxation_times": -0.638}, "HSE06": {"equal_mean_free_paths": -2.05, "equal_relaxation_times": -0.526}, "r²SCAN with spin–orbit coupling": {"equal_mean_free_paths": -3.58, "equal_relaxation_times": -1.32}}, "its_mean_for_equal_paths": {"sign": "All 5 methods with a value have it negative, though they share that assumption.", "range_across_methods_1e-10_m3_C": 1.96, "as_percent_of_their_mean_size": 82.0}, "by_band_in_r²SCAN_for_equal_paths": {"about": "The bands near the Fermi level, upwards in energy, but for those with next to no part. Two that a screw axis sticks together on a face of the zone count as one.", "bands": [{"percent_of_the_conductivity": 5.5, "part_of_the_mean_Hall_coefficient_1e-10_m3_C": 0.829}, {"percent_of_the_conductivity": 24.8, "part_of_the_mean_Hall_coefficient_1e-10_m3_C": 2.91}, {"percent_of_the_conductivity": 69.7, "part_of_the_mean_Hall_coefficient_1e-10_m3_C": -6.3}]}, "magnetoresistance": {"about": "The rise of the resistivity in a field, in % and to no finer than 0.001, for equal paths. It depends only on the field times the path. A mean is over fields and currents along x, y and z. These values have no lab check.", "transverse_mean": {"r²SCAN": {"100 T nm": 2.6, "1000 T nm": 55.0}, "PBEsol": {"100 T nm": 3.0, "1000 T nm": 58.0}, "LAK": {"100 T nm": 1.9, "1000 T nm": 45.0}, "HSE06": {"100 T nm": 1.8, "1000 T nm": 46.0}, "r²SCAN with spin–orbit coupling": {"100 T nm": 2.9, "1000 T nm": 58.0}}, "longitudinal_mean": {"r²SCAN": {"100 T nm": 2.0, "1000 T nm": 27.0}, "PBEsol": {"100 T nm": 2.3, "1000 T nm": 29.0}, "LAK": {"100 T nm": 1.5, "1000 T nm": 20.0}, "HSE06": {"100 T nm": 1.3, "1000 T nm": 20.0}, "r²SCAN with spin–orbit coupling": {"100 T nm": 2.1, "1000 T nm": 28.0}}}, "Fermi_surface": {"r²SCAN": {"rho_lambda_1e-16_ohm_m2": 17.6, "mean_speed_1e5_m_s": 11.9, "ballistic_conductance_1e15_S_m2": {"(001)": 0.428, "(110)": 0.424, "(111)": 0.428}}, "PBEsol": {"rho_lambda_1e-16_ohm_m2": 16.6, "mean_speed_1e5_m_s": 11.4, "ballistic_conductance_1e15_S_m2": {"(001)": 0.453, "(110)": 0.449, "(111)": 0.453}}, "LAK": {"rho_lambda_1e-16_ohm_m2": 17.3, "mean_speed_1e5_m_s": 12.1, "ballistic_conductance_1e15_S_m2": {"(001)": 0.434, "(110)": 0.431, "(111)": 0.436}}, "HSE06": {"rho_lambda_1e-16_ohm_m2": 17.2, "mean_speed_1e5_m_s": 13.1, "ballistic_conductance_1e15_S_m2": {"(001)": 0.435, "(110)": 0.436, "(111)": 0.44}}, "r²SCAN with spin–orbit coupling": {"rho_lambda_1e-16_ohm_m2": 18.2, "mean_speed_1e5_m_s": 11.6, "ballistic_conductance_1e15_S_m2": {"(001)": 0.418, "(110)": 0.409, "(111)": 0.413}}}, "at_0_K": {"Hall_coefficient_1e-10_m3_C": {"r²SCAN": {"equal_mean_free_paths": -3.6, "equal_relaxation_times": -1.38}}, "largest_change_of_a_component_with_finer_meshes_and_sheets_in_r²SCAN": {"equal_mean_free_paths": {"1e-10_m3_C": 0.063, "percent_of_the_largest_component": 1.8}, "equal_relaxation_times": {"1e-10_m3_C": 0.023, "percent_of_the_largest_component": 1.7}}}, "copper_calculated_likewise": {"Hall_coefficient_at_295_K_1e-10_m3_C": {"with_the_phonons'_scattering": {"r²SCAN": -0.399, "PBEsol": -0.389, "RPBE": -0.477}, "equal_mean_free_paths": {"r²SCAN": -0.357, "PBEsol": -0.358, "LAK": -0.35, "HSE06": -0.375}, "equal_relaxation_times": {"r²SCAN": -0.452, "PBEsol": -0.453, "LAK": -0.444, "HSE06": -0.472}}, "transverse_magnetoresistance_at_100_T_nm_percent": {"r²SCAN": 0.027, "PBEsol": 0.027, "LAK": 0.027, "HSE06": 0.028}}, "structure_in_r²SCAN": {"conventional_cell": {"lengths_A": [2.9137, 2.9137, 2.9137], "angles_deg": [90.0, 90.0, 90.0]}, "primitive_vectors_A": [[2.9137, 0.0, 0.0], [0.0, 2.9137, 0.0], [0.0, 0.0, 2.9137]], "fractional_sites": [["Si", 0.5, 0.5, 0.5], ["Ru", 0.0, 0.0, 0.0]]}, "notes_on_the_results": {"doubts": ["The mean Hall coefficient's sign depends on the scattering: r²SCAN's for equal paths is the opposite of that for the phonons' own scattering in r²SCAN, PBEsol and RPBE, and so may be wrong."]}, "run_times": ["r²SCAN relaxation of the crystal, with a search for lower electronic states, in our DFT code (2 atoms): 16 s on 16 vCPUs (AMD EPYC).", "r²SCAN Fermi sheets at 295 K, with their orbits in a magnetic field, in our DFT code, in which at least one calculation stopped for want of memory: 10 s on 16 vCPUs (AMD EPYC).", "r²SCAN Fermi sheets at 295 K, with their orbits in a magnetic field, in our DFT code (2 atoms): 46 s on 16 vCPUs (AMD EPYC).", "r²SCAN Fermi sheets at 0 K, with their orbits in a magnetic field, in our DFT code, 2 runs (2 atoms): 12 to 22 s each on 16 vCPUs (AMD EPYC, Intel Xeon).", "PBEsol Fermi sheets at 295 K, with their orbits in a magnetic field, in our DFT code, in which at least one calculation stopped for want of memory: 10 s on 16 vCPUs (AMD EPYC).", "PBEsol Fermi sheets at 295 K, with their orbits in a magnetic field, in our DFT code (2 atoms): 48 s on 16 vCPUs (AMD EPYC).", "LAK Fermi sheets at 295 K, with their orbits in a magnetic field, in our DFT code, in which at least one calculation stopped for want of memory: 12 s on 16 vCPUs (AMD EPYC).", "LAK Fermi sheets at 295 K, with their orbits in a magnetic field, in our DFT code (2 atoms): 38 s on 16 vCPUs (Intel Xeon).", "HSE06 Fermi sheets at 295 K, with their orbits in a magnetic field, in our DFT code (2 atoms): 110 s on 16 vCPUs (AMD EPYC).", "r²SCAN with spin–orbit coupling Fermi sheets at 295 K, with their orbits in a magnetic field, in our DFT code, in which at least one calculation stopped for want of memory: 49 s on 16 vCPUs (Intel Xeon).", "r²SCAN with spin–orbit coupling Fermi sheets at 295 K, with their orbits in a magnetic field, in our DFT code (2 atoms): 44 s on 16 vCPUs (AMD EPYC).", "r²SCAN phonons and their Hall coefficient, in our DFT code (2 atoms): 325 s on 32 vCPUs (Intel Xeon).", "PBEsol relaxation of the crystal, with a search for lower electronic states, in our DFT code (2 atoms): 14 s on 32 vCPUs (Intel Xeon).", "PBEsol phonons and their Hall coefficient, in our DFT code (2 atoms): 257 s on 32 vCPUs (Intel Xeon).", "RPBE relaxation of the crystal, with a search for lower electronic states, in our DFT code (2 atoms): 17 s on 32 vCPUs (AMD EPYC).", "RPBE phonons and their Hall coefficient, in our DFT code (2 atoms): 281 s on 32 vCPUs (Intel Xeon).", "r²SCAN Fermi sheets at 295 K, for the sum over their triangles, in our DFT code (2 atoms): 134 s on 16 vCPUs (Intel Xeon).", "PBEsol Fermi sheets at 295 K, for the sum over their triangles, in our DFT code, 2 runs (2 atoms): 34 to 341 s each on 16 vCPUs (Intel Xeon).", "LAK Fermi sheets at 295 K, for the sum over their triangles, in our DFT code, 2 runs (2 atoms): 14 to 179 s each on 16 vCPUs (AMD EPYC, Intel Xeon).", "r²SCAN with spin–orbit coupling Fermi sheets at 295 K, for the sum over their triangles, in our DFT code (2 atoms): 25 s on 16 vCPUs (Intel Xeon)."]}